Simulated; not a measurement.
{"formula": "Cs4CdGe2O7", "space_group": "P-1", "property": "Bader charges", "method": {"name": "r²SCAN, with Bader's analysis of the density", "program": "our DFT code", "known_error": "In our tests on over 100 crystals, our DFT code's and VASP's mean charges of an element differed by 0.01 e in the median, and by about 0.3 e at most, in perchlorates, where our DFT code's match a calculation with all the electrons."}, "notes": ["Sites are numbered by element in the order of the structure's list, and are given only where an element's atoms differ by 0.05 e or more.", "A Bader charge is not an oxidation state: in a salt it's usually smaller, and in an alloy it also counts how the atoms share the space.", "Our own script averages the atoms' charges, and gives any maximum of the density on a bond between two like atoms of a non-metal or metalloid to those atoms.", "The remaining notes are on the crystal's structure and ground state.", "The gap in r²SCAN is typically 20 to 30% too narrow, by our tests."], "values": {"mean_charges_e": {"Cs": 0.86, "Cd": 1.17, "Ge": 2.38, "O": -1.34}, "charges_of_unlike_sites_e": {"O1": -1.39, "O2": -1.31, "O3": -1.35, "O4": -1.32}, "mean_basin_volumes_Å3": {"Cs": 36.3, "Cd": 21.7, "Ge": 8.2, "O": 18.3}}, "structure": {"cell": {"a": 6.786, "b": 7.431, "c": 7.61, "alpha": 112.71, "beta": 101.18, "gamma": 105.66}, "sites": [["Cs", "2i", 0.1869, 0.4265, 0.776], ["Cs", "2i", 0.4163, 0.9503, 0.7135], ["Cd", "1a", 0, 0, 0], ["Ge", "2i", 0.2857, 0.4293, 0.2777], ["O", "1h", 0.5, 0.5, 0.5], ["O", "2i", 0.037, 0.2738, 0.2801], ["O", "2i", 0.2915, 0.6553, 0.2616], ["O", "2i", 0.3238, 0.239, 0.0711]], "relaxed_in": "r²SCAN", "starting_structure": "a calculated one from the Open Quantum Materials Database"}, "ground_state": {"method": "r²SCAN", "program": "our DFT code", "energy_above_hull_meV_per_atom": 43, "magnetic_order": "none"}, "notes_on_the_results": {"notes": ["The basins leave out 3% of the cell, where the density is under 0.001 electrons per bohr³."]}, "run_times": {"this_property": ["Our DFT code, r²SCAN single point with Bader charges (14 atoms, 140 k-points): 17 s on 16 vCPUs (Intel Xeon)."]}}